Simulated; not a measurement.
{"formula": "YAuZn", "space_group": "P-62m", "property": "optical response and colour of a metal", "method": {"name": "r²SCAN", "program": "dft", "known_error": "In our tests on 21 metals, its reflectance near 633 nm missed the measured one by 4 percentage points in the median, but by 19 to 28 in copper, TiN and AuAl₂, and in an earlier test by 38 in VN."}, "notes": ["The spectrum is that of independent particles, without local fields or spin–orbit coupling. The free electrons' damping isn't calculated, but taken as 0.1 eV. The transitions between bands are smeared by 0.1 eV, and their lifetimes, which would smooth peaks and dips, are left out.", "A reflectance is a flat surface's at normal incidence, and the colour is that of its mirror reflection in daylight. They and ε are means over polarisations. The film is free-standing and has that mean ε, and the sunlight is AM1.5G. The sphere is far smaller than the wavelength, and a value for a range is a mean over photon energy. The dip is the lowest clear local minimum from 390 to 750 nm, and its place is only rough.", "r²SCAN puts the filled d bands of Au too high, so any transitions from them begin too low, in a true metal by some tenths of an eV.", "The lowest plasmon is taken as the first energy at which ε₁ rises through zero with an ε₂ under 2, or under 5 if that zero is sharp. The strongest peak of energy loss can lie far higher."], "caution": "The crystal's structure or ground state is in some doubt; see the notes after the results.", "structure": {"cell": {"a": 7.413, "c": 3.886}, "sites": [["Y", "3f", 0.4048, 0, 0], ["Au", "1a", 0, 0, 0], ["Au", "2d", "1/3", "2/3", 0.5], ["Zn", "3g", 0.747, 0, 0.5]], "relaxed_in": "r²SCAN", "starting_structure": "a calculated one from the Open Quantum Materials Database"}, "values": {"unscreened_plasma_energy_of_free_electrons_eV": 4.21, "least_unscreened_plasma_energy_over_polarisations_eV": 3.54, "polarisation_of_plasmon_and_onset": "along c", "lowest_plasmon_eV": 6.79, "interband_onset_eV": null, "reflectance_percent": {"450 nm": 58, "550 nm": 59, "633 nm": 50, "650 nm": 50}, "permittivity_at_633_nm": {"ε1": 1.6, "ε2": 18}, "dip_in_reflectance": {"wavelength_nm": 660, "reflectance_percent": 50}, "interband_ε2": {"0.5 eV": 71, "0.75 eV": 45, "1 eV": 34, "1.25 eV": 21, "1.5 eV": 16, "2 eV": 18, "3 eV": 8.5, "5 eV": 6.9}, "colour_CIELAB": {"L*": 80, "a*": -6, "b*": -1, "C*": 6}, "sunlight_absorbed_by_an_opaque_piece_percent": 38, "daylight_through_a_10_nm_film_percent": 22, "width_of_hyperbolic_range_eV": 0.0, "absorption_of_a_small_sphere_in_water_um2_per_um3": {"400 to 700 nm": 20, "700 to 1350 nm": 6.5}, "mean_interband_ε2_from_800_to_2500_nm": 34}, "ground_state": {"method": "r²SCAN", "program": "dft", "energy_above_hull_meV_per_atom": 8, "magnetic_order": "none"}, "notes_on_the_results": {"notes": ["The DFT code found the electrons' ground state again for the spectrum, with its own PAW datasets, at the structure that an earlier build had relaxed. The spectrum's ε₁ includes, at each photon energy, the part from the empty bands above those that are summed, and from the atoms' cores where their datasets allow that.", "The free electrons' plasma energy is 4.21 eV (3.5 across c and 5.3 along c). The plasmon is given for light polarised along c, where the crystal conducts best. That polarisation's ε₁ first rises through zero at 3.25 eV, but with an ε₂ of 5.5 that is too damped to count as a plasmon. The lowest zero that is sharp, or has little loss, is the plasmon at 6.79 eV. By axis, the lowest plasmons are: none under 8 eV (a zero at 1.67 eV is too damped) across c and 6.79 eV (a zero at 3.25 eV is too damped) along c.", "Up to 8 eV, the mean ε₂ of the transitions between bands has local peaks of 22 at 2.2 eV and 4.9 at 7.5 eV. For light polarised along c, the ε₂ of the transitions between bands is already over 1 at 0.3 eV, the lowest energy that is looked at, so no onset is given. A clear window, in which it stays under 1 just above the plasmon, is looked for only where the plasmon lies under 5 eV.", "At 633 nm, by axis, ε is 2.7 + 18i across c and −0.68 + 16i along c.", "Between 0.5 and 5 eV, a small sphere of it in water absorbs with its most prominent peak at 4.20 eV, where its cross-section for each volume is 66 μm² per μm³ and ε is −1.8 + 5.6i for the polarisation that absorbs most. The sphere's plasmon needs ε₁ near −3.5 and a small ε₂.", "From 3.26 eV to 4.00 eV, ε₁ is negative for one polarisation and positive for another, and that is the widest of several such stretches. But to count as hyperbolic it has to be larger in size than ε₂ in both, and no such range is 0.05 eV wide. Within that stretch it comes nearest at 3.40 eV, where ε is −3.1 + 8.4i across c and 1.0 + 6.8i along c.", "The remaining notes are on the crystal's structure and ground state.", "The crystal lies 8 meV per atom above another structure of this formula, one built by analogy with a form of CeAuZn, in space group Pnma."]}, "run_times": {"this_property": ["r²SCAN single point with independent-particle optics (9 atoms, 396 k-points, 71 empty bands, k·p interpolation between the k-points): 19 s on 16 vCPUs (Intel Xeon)."]}}